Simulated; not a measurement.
{"formula": "Y2Al3Ge", "space_group": "Pmm2", "property": "Bader charges", "method": {"name": "r²SCAN, with Bader's analysis of the density", "program": "our DFT code", "known_error": "In our tests on over 100 crystals, our DFT code's and VASP's mean charges of an element differed by 0.01 e in the median, and by about 0.3 e at most, in perchlorates, where our DFT code's match a calculation with all the electrons."}, "notes": ["A Bader charge is not an oxidation state: in a salt it's usually smaller, and in an alloy it also counts how the atoms share the space.", "Our own script averages the atoms' charges, and gives any maximum of the density on a bond between two like atoms of a non-metal or metalloid to those atoms.", "Electrons between the atoms, as in an electride, count as an atom's unless the density has a maximum there."], "caution": "Some of these results are doubtful; see the notes after them.", "structure": {"cell": {"a": 4.049, "b": 4.28, "c": 7.416}, "sites": [["Y", "1a", 0, 0, 0], ["Y", "1b", 0, 0.5, 0.4901], ["Al", "1c", 0.5, 0, 0.3282], ["Al", "1c", 0.5, 0, 0.6637], ["Al", "1d", 0.5, 0.5, 0.8301], ["Ge", "1d", 0.5, 0.5, 0.1607]], "relaxed_in": "r²SCAN", "starting_structure": "a calculated one from the Alexandria database"}, "values": {"mean_charges_e": {"Y": 1.56, "Al": null, "Ge": -2.45}, "mean_basin_volumes_Å3": {"Y": 17.1, "Al": 18.1, "Ge": 32.3}, "electrons_outside_the_atoms_per_formula_unit": null}, "ground_state": {"method": "r²SCAN", "program": "our DFT code", "energy_above_hull_meV_per_atom": 54, "magnetic_order": "none"}, "notes_on_the_results": {"notes": ["The density has maxima away from the nuclei, whose 1.33 electrons per formula unit belong to no atom.", "Some are so faint that a small change of the density could remove them. Al has +0.22 e with them and about −0.22 without, so its charge is not settled.", "The basins leave out 6% of the cell, where the density is under 0.001 electrons per bohr³ or belongs to no atom."]}, "run_times": {"this_property": ["Our DFT code, r²SCAN single point with Bader charges (6 atoms, 720 k-points): 26 s on 4 vCPUs (AMD EPYC)."]}}